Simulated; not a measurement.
{"formula": "La3IrO7", "space_group": "Cmcm", "property": "a calculation that gave no result", "of": {"calculation": "the vibrations' shifts with pressure"}, "method": {"name": "the vibrations' shifts with pressure, for the crystal as relaxed in r²SCAN", "program": "dft"}, "notes": ["The remaining notes are on the crystal's structure and ground state.", "The ground state's band edges weren't searched for again with spin–orbit coupling, so its gap with that may be too wide. The ground state's two gaps alone don't show whether spin–orbit coupling has inverted the bands.", "The magnetic orders were compared without spin–orbit coupling, which is strong on Ir, and can change which is lowest.", "r²SCAN can choose the wrong magnetic order, or give one to a crystal that really has none."], "caution": "Some of these results are doubtful; see the notes after them.", "structure": {"cell": {"a": 11.26, "b": 7.448, "c": 7.61}, "sites": [["La", "4a", 0, 0, 0], ["La", "8g", 0.2209, 0.3153, 0.25], ["Ir", "4b", 0, 0.5, 0], ["O", "4c", 0, 0.4112, 0.25], ["O", "8g", 0.13, 0.0309, 0.25], ["O", "16h", 0.1249, 0.3198, 0.5418]], "relaxed_in": "r²SCAN", "starting_structure": "a calculated one from the Materials Project"}, "ground_state": {"method": "r²SCAN", "program": "dft", "energy_above_hull_meV_per_atom": 0, "magnetic_order": "antiferromagnetic"}, "notes_on_the_results": {"notes": ["No shifts with pressure are given, since the cell's shape doesn't follow smoothly.", "The remaining notes are on the crystal's structure and ground state.", "Without a U, the gap in r²SCAN of a compound with moments on an open d shell can be several times too narrow.", "By the formula's charges, its Ir has four 5d electrons, and in an octahedron spin–orbit coupling usually leaves such an ion with no moment (J = 0). So the real crystal may well have no moments on Ir, and no order of them. In our tests K₂OsBr₆ and Ba₂YIrO₆ kept their moments even with the coupling, though both are really non-magnetic (Warzanowski et al., doi:10.1103/PhysRevB.108.125120, 2023; and Hammerath et al., arXiv:1707.06027, 2017)."]}, "run_times": {"this_calculation": ["r²SCAN relaxation in a fixed cell, 9 runs (44 atoms, 75 k-points, spin-polarised): from 79 s (4 steps) to 2.8 min (9 steps) on 16 vCPUs (AMD EPYC), summing to 18 min."]}}